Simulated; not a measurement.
{"formula": "V4GeSiC2", "space_group": "P-6m2", "property": "Bader charges", "method": {"name": "r²SCAN, with Bader's analysis of the density", "program": "our DFT code", "known_error": "In our tests on over 100 crystals, our DFT code's and VASP's mean charges of an element differed by 0.01 e in the median, and by about 0.3 e at most, in perchlorates, where our DFT code's match a calculation with all the electrons."}, "notes": ["A Bader charge is not an oxidation state: in a salt it's usually smaller, and in an alloy it also counts how the atoms share the space.", "Our own script averages the atoms' charges, and gives any maximum of the density on a bond between two like atoms of a non-metal or metalloid to those atoms.", "Electrons between the atoms, as in an electride, count as an atom's unless the density has a maximum there."], "structure": {"cell": {"a": 2.975, "c": 11.957}, "sites": [["V", "2g", 0, 0, 0.3452], ["V", "2h", "1/3", "2/3", 0.1629], ["Ge", "1a", 0, 0, 0], ["Si", "1d", "1/3", "2/3", 0.5], ["C", "2i", "2/3", "1/3", 0.2531]], "relaxed_in": "r²SCAN", "starting_structure": "a calculated one from the Open Quantum Materials Database"}, "values": {"mean_charges_e": {"V": 1.26, "Ge": -0.78, "Si": -0.78, "C": -1.74}, "mean_basin_volumes_Å3": {"V": 8.9, "Ge": 17.9, "Si": 16.9, "C": 10.7}}, "ground_state": {"method": "r²SCAN", "program": "our DFT code", "energy_above_hull_meV_per_atom": 32, "magnetic_order": "none"}, "run_times": {"this_property": ["Our DFT code, r²SCAN single point with Bader charges (8 atoms, 1,445 k-points): 25 s on 4 vCPUs (AMD EPYC)."]}}